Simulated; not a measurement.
{"formula": "GdCdSn2", "space_group": "P4/mmm", "property": "Bader charges", "method": {"name": "r²SCAN, with Bader's analysis of the density", "program": "our DFT code", "known_error": "In our tests on over 100 crystals, our DFT code's and VASP's mean charges of an element differed by 0.01 e in the median, and by about 0.3 e at most, in perchlorates, where our DFT code's match a calculation with all the electrons."}, "notes": ["A Bader charge is not an oxidation state: in a salt it's usually smaller, and in an alloy it also counts how the atoms share the space.", "Our own script averages the atoms' charges, and gives any maximum of the density on a bond between two like atoms of a non-metal or metalloid to those atoms.", "Electrons between the atoms, as in an electride, count as an atom's unless the density has a maximum there.", "The values leave out spin–orbit coupling.", "The remaining notes are on the crystal's structure and ground state.", "r²SCAN can choose the wrong magnetic order in a metal."], "values": {"mean_charges_e": {"Gd": 1.37, "Cd": -0.16, "Sn": -0.61}, "mean_basin_volumes_Å3": {"Gd": 19.1, "Cd": 23.2, "Sn": 28.9}}, "structure": {"cell": {"a": 4.755, "c": 4.422}, "sites": [["Gd", "1a", 0, 0, 0], ["Cd", "1c", 0.5, 0.5, 0], ["Sn", "2e", 0, 0.5, 0.5]], "relaxed_in": "r²SCAN", "starting_structure": "a calculated one, made by putting other elements into a structure from the Materials Project or the Crystallography Open Database and relaxing it with the learned potential PET-OMat"}, "ground_state": {"method": "r²SCAN", "program": "our DFT code", "energy_above_hull_meV_per_atom": 0, "magnetic_order": "antiferromagnetic"}, "run_times": {"this_property": ["Our DFT code, r²SCAN single point with Bader charges (8 atoms, 432 k-points, spin-polarised): 52 s on 4 vCPUs (Intel Xeon)."]}}